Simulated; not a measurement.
{"formula": "Ag2InAlTe4", "space_group": "I-4", "property": "point defect", "of": {"defect": "Ag on In's site"}, "method": {"name": "r²SCAN+rVV10 supercell at one k-point, searched from several starting structures in PBEsol, corrected for its size, and set against HSE06's band edges", "program": "VASP 6.6.1, with our DFT code for the band edges and the permittivity, and pydefect 0.10.1 for the correction", "known_error": "This sort of defect wasn't checked systematically, but donors' levels deeper than 0.1 eV were 0.4 eV from measured ones on average, and anion vacancies' 0.6 eV; formation energies were 0.5 eV off for Schottky and Frenkel pairs, nearly all in halides, and a like calculation of neutral oxygen vacancies was 0.8 eV off."}, "notes": ["Charges from +4 to −4 were calculated, in a supercell of 48 atoms whose images lie 11.9 Å apart. There, at one mean-value k-point, away from Γ, VASP relaxed 27 defect structures with PBEsol, and then, with r²SCAN+rVV10, the best at each charge that the defect held. A relaxation stops, often at its first step in the second functional, once it is predicted to gain under 4 meV more in the first or 8 meV in the second, and that gain is counted. One that runs out of steps may have up to 50 meV left. The size correction (after Kumagai and Oba) uses a static permittivity of 10.6 to 10.9 by axis.", "Where Ag has a partly filled d or f shell, its levels are less sure, since r²SCAN misplaces such a shell.", "Only the nearest neighbours are listed, so longer bonds may be left out.", "The remaining notes are on the crystal's structure and ground state.", "r²SCAN+rVV10 puts Cu's and Ag's filled d levels too high, so such a compound's gap is typically 0.6 to 1.1 eV too narrow, and can close.", "With spin–orbit coupling a gap in r²SCAN+rVV10 is usually too narrow, so it needn't be nearer the real one than the gap without."], "caution": "Some of these results are doubtful; see the notes after them.", "values": {"host_band_gap_eV": 1.52, "stable_charges": [0, -1, -2], "further_charges_may_be_stable": true, "transition_levels": [{"charges": "0/-1", "above_valence_band_eV": null, "below_conduction_band_eV": null}, {"charges": "-1/-2", "above_valence_band_eV": 0.89, "below_conduction_band_eV": 0.64}], "formation_energy_with_fermi_level_at_valence_band_top_eV": {"0": null, "-1": 1.33, "-2": 2.22}, "formation_energy_with_fermi_level_in_mid_gap_eV": 0.57, "growth_for_these_energies": {"favours_the_defect": "most", "chemical_potentials_from_elements_at_0_K_eV": {"Ag": -0.12, "In": -1.18}, "in_equilibrium_with": ["elemental Te", "solid AgAlTe₂ from the Materials Project", "solid Ag₂Te from the Materials Project"]}, "opposite_growth": {"chemical_potentials_from_elements_at_0_K_eV": {"Ag": 0.0, "In": -0.45}, "in_equilibrium_with": ["solid AgAlTe₂ from the Materials Project", "solid InTe (structure by analogy)"], "adds_to_formation_energy_eV": 0.6}, "unpaired_electrons": {"-1": 1, "-2": 0}, "capture_of_a_carrier": {"charge_before": -2, "captures": "hole", "zero_phonon_line_eV": 0.89, "relaxation_energy_eV": 0.06, "mean_phonon_energy_meV": null, "huang_rhys_factor": null, "classical_barrier_to_nonradiative_capture_eV": null, "emission_peak_if_radiative_eV": 0.82, "emission_width_at_300_K_eV": 0.13}}, "structure": {"cell": {"a": 6.407, "c": 12.401}, "sites": [["Ag", "2a", 0, 0, 0], ["Ag", "2c", 0, 0.5, 0.25], ["In", "2b", 0, 0, 0.5], ["Al", "2d", 0, 0.5, 0.75], ["Te", "8g", 0.2374, 0.2584, 0.8693]], "relaxed_in": "r²SCAN+rVV10", "starting_structure": "a calculated one, made by putting other elements into a structure from the Materials Project or the Crystallography Open Database and relaxing it with the learned potential PET-OMat"}, "ground_state": {"method": "r²SCAN+rVV10", "program": "our DFT code", "energy_above_hull_meV_per_atom": 0, "magnetic_order": "none"}, "notes_on_the_results": {"notes": ["Aligned by the mean electrostatic potential, HSE06's valence-band top lies 0.29 eV below r²SCAN+rVV10's, and its conduction-band bottom 0.15 eV above r²SCAN+rVV10's, whose gap is 1.08 eV with the supercell's settings. These values leave out spin–orbit coupling, which narrows the ground state's gap by 0.18 eV. Unless it is said below, a deep level stays put while those edges move, so its depth changes by that edge's shift.", "The level (0/−1) isn't given: a further hole may well be held like the one before it, but this method can't show how deeply. It isn't known whether the defect can turn positive.", "At a charge of −2, it has 4 Te at 2.76 Å, where In had 4 Te at 2.80 Å. At a charge of −1, with one unpaired electron and 40% of the atoms' spin on two Te and one Ag, it has 4 Te at 2.76 Å, where In had 4 Te at 2.80 Å.", "At a charge of −2 the defect can capture a hole from the valence-band top, which frees 0.89 eV. The atoms then move, by 1.4 amu^½ Å in mass-weighted distance, and give 0.06 eV to phonons, so the emission peaks at 0.82 eV. Of that relaxation, 0.03 eV is the correction for the cell's size, mostly for the ions' polarisation beyond it. The motion and its forces are only those within the cell. They relax too little within the cell for the phonons' energy to be told from noise, but by a classical estimate the band is 0.13 eV wide at half its height at 300 K. As it came, that energy is 28 meV, for a Huang–Rhys factor of 2.2, which is only for information. The two states' parabolas cross 2.8 eV up, which is the classical barrier to capture without light. Any error in HSE06's gap passes into these energies. With so little relaxation the barrier can't be told from noise either. In our tests in GaN, this method's emission peaks were 0.15 to 0.9 eV too low.", "These further numbers aren't settled. By r²SCAN+rVV10's own states, at +4, +3, +2, +1, 0, −1, −2 and −4, (0/−1) lies 0.11 eV inside the valence band. A carrier in a wide orbital is counted from its band edge there, and moves with it from r²SCAN to HSE06. The energy of so spread a hole depends on the cell. At its one k-point, the perfect crystal's highest filled level lies 0.19 eV below the valence-band top.", "These numbers aren't settled, and are only for information. With the Fermi level at the valence-band top, the formation energy came out at 1.29 eV or less at a charge of 0. A bound isn't a run's energy, but that of the next charge with a weakly bound carrier added.", "With the Fermi level at the valence-band top, the formation energy is 3.44 eV at a charge of +4, 2.61 eV at +3, 1.98 eV at +2, 1.58 eV at +1 and 6.77 eV at −4. By these runs those charges are never stable, and in a larger cell the defect may not keep them.", "With the Fermi level less than 0.41 eV below the conduction-band bottom its energy is below zero, so it would form until it had pushed the Fermi level back."]}, "run_times": {"this_property": ["Our DFT code, r²SCAN single point, 2 runs (8 atoms): 15 s (36 k-points) and 30 s (144 k-points) on 4 vCPUs (Intel Xeon).", "Our DFT code, r²SCAN single point with band energies, 3 runs (8 atoms): from 8 s (36 k-points, bands at 3 k-points) to 37 s (36 k-points, bands at 49 k-points) on 4 vCPUs, summing to 64 s.", "Our DFT code, HSE06 single point with band energies (8 atoms, 75 k-points, bands at 3 k-points): 99 s on 16 vCPUs (AMD EPYC).", "Our DFT code, r²SCAN DFPT Γ-point phonons, permittivity and Born charges with their ground state (8 atoms, 5×5×5 k-mesh, 7×7×7 k-mesh for the density and further k-points of its own for the field's response): 2.3 min on 16 vCPUs (AMD EPYC).", "pydefect, finite-size charge corrections, 32 runs: 2 to 3 s each on 4 vCPUs (AMD EPYC), summing to 80 s.", "Its runs, timed or not, include those on the perfect crystal, and any on an element, but not those behind its hull of competing phases."]}}